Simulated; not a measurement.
{"formula": "C8H20Ga2O2", "space_group": "P-1", "property": "refractive index and optical absorption", "method": {"name": "r²SCAN+rVV10 by independent particles, moved to HSE06's gap, without excitons, local fields, phonons or spin–orbit coupling", "program": "dft", "known_error": "In our tests on three crystals of molecules or rare-gas atoms the refractive index was 6 to 9% too high, partly because their relaxed cells are denser than the measured ones."}, "notes": ["The onsets rest on HSE06's gap, which is too narrow in such crystals, and leave out excitons, which lower a real edge and so take back much of that error, or reverse it. In our two tests, that gap lay 0.3 and 0.4 eV above the measured edge of absorption.", "The remaining notes are on the crystal's structure and ground state.", "In a crystal of molecules, the gap in r²SCAN+rVV10 was typically 35 to 45% narrower than by G₀W₀ in our tests."], "values": {"refractive_index_at_long_wavelengths": 1.58, "electronic_permittivity": 2.51, "refractive_index_at_589_nm": 1.6, "refractive_index_at_589_nm_by_polarisation": {"at 29° from c": 1.57, "at 21° from a": 1.6, "at 37° from b": 1.63}, "birefringence_at_long_wavelengths": 0.051, "birefringence_at_589_nm": 0.056, "abbe_number": 51, "onset_of_direct_absorption_at_1_per_μm_eV": 6.03, "onset_above_band_gap_eV": 0.14, "onset_of_direct_absorption_at_10_per_μm_eV": 6.63, "direct_absorption_at_589_nm_per_μm": 0, "efficiency_of_an_ideal_solar_cell_0.5_μm_thick_by_direct_absorption_percent": 0.0}, "structure": {"cell": {"a": 7.284, "b": 7.592, "c": 11.999, "alpha": 87.04, "beta": 81.84, "gamma": 64.19}, "sites": [["Ga", "2i", 0.1572, 0.4922, 0.0736], ["Ga", "2i", 0.306, 0.1667, 0.3946], ["H", "2i", -0.0089, 0.1455, 0.5187], ["H", "2i", 0.0205, 0.8999, 0.7087], ["H", "2i", 0.0243, 0.348, 0.5613], ["H", "2i", 0.0893, 0.1704, 0.8437], ["H", "2i", 0.0962, 0.1133, 0.0835], ["H", "2i", 0.0937, 0.6993, 0.2487], ["H", "2i", 0.1656, 0.8072, 0.1272], ["H", "2i", 0.1751, 0.7958, 0.8918], ["H", "2i", 0.1733, 0.5844, 0.5988], ["H", "2i", 0.1891, 0.1095, 0.5987], ["H", "2i", 0.2028, 0.4459, 0.7317], ["H", "2i", 0.3304, 0.8681, 0.2854], ["H", "2i", 0.3552, 0.4851, 0.4068], ["H", "2i", 0.4184, 0.1758, -0.0266], ["H", "2i", 0.467, 0.1743, 0.1145], ["H", "2i", 0.4165, 0.7253, 0.5756], ["H", "2i", 0.4867, 0.2055, 0.6206], ["H", "2i", 0.559, 0.8985, 0.2496], ["H", "2i", 0.5108, 0.3416, 0.2885], ["H", "2i", 0.4595, 0.6846, -0.0113], ["C", "2i", 0.0406, 0.7652, 0.7529], ["C", "2i", 0.0457, 0.7662, 0.8775], ["C", "2i", 0.0725, 0.7313, 0.1606], ["C", "2i", 0.1061, 0.1965, 0.531], ["C", "2i", 0.1294, 0.5829, 0.6888], ["C", "2i", 0.4224, 0.2653, 0.0406], ["C", "2i", 0.44, 0.9073, 0.3188], ["C", "2i", 0.452, 0.335, 0.377], ["O", "2i", 0.0672, 0.5851, 0.9233], ["O", "2i", 0.0934, 0.3185, 0.2766]], "relaxed_in": "r²SCAN+rVV10", "starting_structure": "a measured one from the Crystallography Open Database"}, "ground_state": {"method": "r²SCAN+rVV10", "program": "dft", "energy_above_hull_meV_per_atom": 200, "magnetic_order": "none"}, "notes_on_the_results": {"notes": ["Every transition is moved up by 0.94 eV, which makes the least direct gap 5.97 eV, as in HSE06. The band gap in HSE06 is 5.89 eV, and without phonons nothing is absorbed between the two.", "The transition across r²SCAN+rVV10's least direct gap, at Γ, is weak: its Kane energy 2|p|²/m is 0.58 eV, as a mean over polarisations. That is summed over the 2 transitions within about 0.03 eV of the lowest. The first transition at that point whose mean Kane energy is 1 eV or more lies 2.39 eV higher.", "Some polarisation reaches 1 per μm at 5.98 eV, and at 6.49 eV all of them do, a spread of 0.51 eV. The first polarisation lies at 25° from b and the last at 38° from c, 80° apart.", "Up to 13 eV, the mean ε₂, smoothed by 0.1 eV, has peaks of 0.76 at 6.9 eV and 3.3 at 11.1 eV.", "The remaining notes are on the crystal's structure and ground state.", "Its volume ends 7% smaller than in the measured structure from which it began. The calculation leaves out thermal and zero-point expansion."]}, "run_times": {"this_property": ["HSE06 single point with band energies (64 atoms, 12 k-points, bands at 6 k-points): 58 s on 16 vCPUs (Intel Xeon).", "r²SCAN+rVV10 single point with independent-particle optics (64 atoms, 32 k-points, 238 bands, k·p interpolation between the k-points): 38 s on 16 vCPUs (AMD EPYC).", "r²SCAN+rVV10 single point with independent-particle optics (64 atoms, 32 k-points, 1 k-point for the optics, 101 empty bands): 33 s on 16 vCPUs (AMD EPYC).", "Together these used 34 vCPU-minutes."]}}